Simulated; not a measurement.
{"formula": "CrPdAs", "space_group": "P-62m", "property": "magnetic ordering temperature, exchange couplings and magnons", "method": {"name": "r²SCAN linear response, with a classical Monte Carlo", "program": "The DFT code and UppASD 6.0.2"}, "notes": ["These values belong to the calculated collinear order, which may well not be the real one, and another order would have others.", "The spins are turned slightly, with all the electrons free to relax, and the energy is mapped on E = −Σ J e·e over pairs of unit vectors, so a positive J favours parallel spins.", "The Curie–Weiss temperature is much rougher than an ordering temperature, and can have the wrong sign where couplings compete.", "A coupling's neighbours are the number of such pairs that an atom of its first site has, on average.", "An element's sites are numbered as they come in the structure.", "The remaining notes are on the crystal's structure and ground state.", "r²SCAN puts the magnetic metals Cr, Fe and Co too low in energy beside many of their compounds, so one that has been made can seem unstable, most of all where that element is among its competing phases.", "r²SCAN can give a metal moments that are too large, or that the real one lacks, and can choose the wrong order.", "r²SCAN's large moments on Cr made several metals' volumes over 5% too large in our tests."], "caution": "Some of these results are doubtful; see the notes after them.", "structure": {"cell": {"a": 6.629, "c": 3.684}, "sites": [["Cr", "3f", 0.2707, 0, 0], ["Pd", "3g", 0.6146, 0, 0.5], ["As", "1b", 0, 0, 0.5], ["As", "2c", "1/3", "2/3", 0]], "relaxed_in": "r²SCAN", "starting_structure": "a calculated one from the Open Quantum Materials Database"}, "values": {"curie_temperature_K": 583, "mean_field_temperature_K": 777, "curie_weiss_temperature_K": 777, "model_keeps_the_order": true, "magnon_bandwidth_meV": 227, "spin_wave_stiffness_meV_Å2": 470, "exchange_stiffness_pJ_per_m": 13, "mean_spins_with_what_they_induce_μB": {"Cr": 3.17}, "chief_couplings": [{"pair": "Cr–Cr", "distance_Å": 3.11, "neighbours": 2, "J_meV": -9.5}, {"pair": "Cr–Cr", "distance_Å": 3.68, "neighbours": 2, "J_meV": -19.6}, {"pair": "Cr–Cr", "distance_Å": 4.23, "neighbours": 4, "J_meV": 23.7}, {"pair": "Cr–Cr", "distance_Å": 4.82, "neighbours": 4, "J_meV": 31.8}, {"pair": "Cr–Cr", "distance_Å": 5.61, "neighbours": 8, "J_meV": 4.6}, {"pair": "Cr–Cr", "distance_Å": 6.63, "neighbours": 4, "J_meV": 3.9}, {"pair": "Cr–Cr", "distance_Å": 6.63, "neighbours": 2, "J_meV": -0.7}, {"pair": "Cr–Cr", "distance_Å": 8.37, "neighbours": 2, "J_meV": -7.1}]}, "ground_state": {"method": "r²SCAN", "program": "dft", "energy_above_hull_meV_per_atom": 63, "magnetic_order": "ferromagnetic"}, "notes_on_the_results": {"notes": ["In this calculation it is a metal. The moment on As2 (0.11 μB) counts as induced, and not as a spin. Induced moments are by Hirshfeld's partitioning.", "All of one atom's couplings add up to: Cr +201 meV. The model fades them out between 12 and 24 Å, and each sum is of the faded ones, though the chief couplings are given whole.", "In the model this order is stable against every small turn, so no spiral, canting or other order lies lower.", "Couplings that oppose this order cancel 34% of those that favour it. The Monte Carlo's figure is sensitive to errors in that share.", "The magnons are from linear spin-wave theory without anisotropy. The higher magnons would be broadened by the electrons' spin flips.", "The response is on a k-mesh of 896 points, with a smearing of 0.1 eV.", "A metal's distant couplings converge slowly. In our test on 142 metals of up to 16 atoms, by the force theorem, a k-mesh 1.5 times as fine, with the couplings faded out by 36 Å, changed the mean-field temperature by a median 1%. It changed those stiffnesses and magnon speeds that we would give as values by a median 3%, and one in ten by over 14%, and it reversed the order's stability against small turns in 9 of the metals.", "The remaining notes are on the crystal's structure and ground state.", "Another structure of this formula, one from the Materials Project in space group P-62m too but with its atoms arranged differently, lies 62 meV per atom below the crystal."]}, "run_times": {"this_property": ["r²SCAN single point (9 atoms, 128 k-points, spin-polarised, light settings): 21 s on 4 vCPUs (Intel Xeon).", "r²SCAN single point with exchange couplings (9 atoms, 896 k-points, spin-polarised): 7.1 min on 8 vCPUs (Intel Xeon).", "UppASD, classical Heisenberg Monte Carlo temperature scan with the model's ground state and spin waves (3 spins and 1,839 couplings per cell, supercells of some thousands of spins): 4.6 min on 4 vCPUs (Intel Xeon).", "Together these used 77 vCPU-minutes."]}}